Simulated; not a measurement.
{"material": "amorphous SiO₂/largely crystalline HfO₂ with an oxide layer of 75% Zr and 25% B", "family": "dipole layers between amorphous silica and largely crystalline hafnia", "design": {"dopant": "B", "codopant": "Zr", "share": 75}, "added_cations_1e14_per_cm2": {"B": 1.81, "Zr": 5.44}, "method": "Learned potentials made this structure. NEP89 quenched the two films, and PET-MAD relaxed them, and then, with every mass set to 25 u, melted the middle of the stack at 5000 K, held it at 3200 K for 4.5 ps, cooled it to 1400 K in 9 ps and then to 100 K, and relaxed it. r²SCAN at 500 eV (PAW, Γ point, dipole correction) then relaxed it for up to 12 steps, towards 0.12 eV/Å. Atoms tagged 0 stayed where the potentials put them, and those tagged 2 moved as one body. The undoped stacks' and crystalline oxides' values were calculated beforehand in the DFT code, with the same PAW files. A threshold shift is the vacuum step of a blank, which is the same stack with a layer of HfO₂, less this stack's.", "check_against_measurements": "This method missed its check: for six elements, differences between mean shifts were 0.32 V off, where 0.25 was allowed and predicting no change gives 0.44. That supports a large change's direction, and not its size. The other quantities are unchecked. No measured shift was compared for B. No measured shift was compared for Zr.", "limits": "There is no silicon channel, gate metal or fixed charge, and the layer was put at the interface by hand. The potentials have no explicit long-range electrostatics. PET-MAD's energies favour large dipoles more than r²SCAN's do, so it probably exaggerates differences between layers. The slab's free faces can set its gap. The melt's height is fixed by an assumed volume for each oxide, which the added thickness mostly repeats.", "note": "This is one small glass. Its step scatters from glass to glass by 0.6 to 1.2 V, depending on the layer, so only the mean of many is a prediction. A state's shares are as the DFT code divides it among the atoms, and another division would give other shares.", "zero_of_the_shifts": "The blank only adds HfO₂ to HfO₂, which should shift nothing, yet its vacuum step lies 0.26 ± 0.05 V from that of the stack with no layer, for an unknown cause. So the zero of these shifts is unsure by about that much, and those from the blank were mostly more negative than the measured ones. This layer's mean shift is negative from the blank and positive from the stack with no layer, so the calculation doesn't show which way it moves a threshold.", "threshold_shift_of_all_cells_V": {"mean": -0.106, "standard_error": 0.074, "cells": 128, "mean_from_the_stack_with_no_layer": 0.158}, "r2SCAN": {"vacuum_step_hafnia_less_silica_eV": -1.709, "slab_gap_eV": 4.481, "highest_filled_state_shares": {"Si": 0.0, "O": 0.95, "Hf": 0.04, "Zr": 0.01, "B": 0.0}, "lowest_empty_state_shares": {"Si": 0.0, "O": 0.39, "Hf": 0.6, "Zr": 0.0, "B": 0.0}, "threshold_shift_V": -0.383, "largest_force_left_eV_per_angstrom": 0.11, "dopants": {"B": {"effective_coordination_number": 2.97, "oxygen_bond_angstrom": 1.37, "share_of_its_oxygens_on_Si": 0.33, "share_of_its_oxygens_on_Hf": 0.17}, "Zr": {"effective_coordination_number": 4.83, "oxygen_bond_angstrom": 2.049, "share_of_its_oxygens_on_Si": 0.32, "share_of_its_oxygens_on_Hf": 0.56}}, "Si_O_Si_bridges": 43, "oxygens_on_one_Si": 10, "O_O_bonds": 0}, "structure_from_the_learned_potentials": {"cell_angstrom": [10.5, 10.5, 29.0], "elements": "Si O Si Si Si O O O O Si O O Si O O O O O Si O O Si O O Si Si O Si O Si O O O O Si O O Si O Si O O O Si Si O Si Si Si O Si O O O Si O O O O O O O O Si O O O O O Si O O O Hf Hf Hf Hf Hf Hf O Hf O Hf O O O O O Hf Hf O O O O Hf O O O Hf O O O O O Hf O O O O Hf Hf Hf Hf O O O O O O O O Hf O Hf O O O Hf O O O O Hf O O O O Hf O Hf O O Hf O O Zr O O O O O O Zr O Zr O B Zr O Zr B O O O O Zr O", "tags": "11110110001110111110001100100110001001000111100100111100011001000011011112122121111121212221122221111212121121221211221111211221112211222222122211111111111111111111111", "positions_angstrom": [[8.371, 8.711, 12.017], [8.638, 10.277, 12.259], [5.807, 7.69, 11.463], [2.359, 7.434, 9.408], [8.864, 7.868, 6.304], [0.433, 1.93, 11.679], [1.718, 6.37, 10.441], [5.533, 2.681, 6.641], [7.373, 4.471, 6.001], [2.384, 2.802, 8.857], [2.521, 10.119, 12.394], [9.238, 3.85, 10.314], [5.059, 4.987, 11.704], [10.433, 10.126, 8.532], [4.584, 10.208, 10.524], [9.162, 1.394, 9.761], [8.722, 8.275, 10.476], [3.062, 1.559, 9.605], [7.808, 7.473, 9.36], [9.747, 3.645, 5.352], [7.304, 3.575, 8.445], [9.928, 2.061, 5.733], [5.99, 6.226, 12.136], [9.061, 7.697, 13.092], [4.35, 5.27, 8.761], [6.373, 3.944, 7.152], [2.46, 8.856, 10.138], [0.784, 9.171, 7.52], [3.167, 4.187, 8.642], [2.085, 5.982, 11.96], [0.923, 4.961, 12.432], [6.188, 0.344, 5.623], [8.029, 0.079, 7.468], [1.421, 7.861, 8.206], [10.186, 2.533, 10.375], [2.064, 2.247, 7.394], [4.922, 0.519, 7.975], [5.135, 2.168, 11.972], [10.311, 8.581, 6.383], [8.949, 4.845, 6.134], [3.718, 6.763, 8.841], [0.07, 5.924, 14.451], [6.784, 8.637, 12.298], [8.534, 4.502, 9.021], [4.561, 0.953, 9.513], [1.906, 10.106, 6.837], [2.13, 1.106, 6.26], [7.694, 0.94, 12.924], [5.07, 1.144, 6.475], [5.334, 5.141, 7.493], [3.426, 9.377, 11.297], [4.282, 8.089, 11.789], [5.397, 2.078, 10.33], [7.992, 5.901, 9.58], [7.746, 10.481, 5.862], [3.649, 1.097, 5.677], [9.071, 6.394, 5.629], [5.167, 4.932, 10.096], [5.64, 3.658, 12.381], [9.815, 1.931, 7.362], [0.899, 1.515, 5.262], [3.613, 2.054, 12.534], [9.45, 4.824, 7.691], [9.256, 0.728, 8.3], [8.181, 7.773, 7.789], [7.981, 8.925, 5.422], [3.501, 5.214, 12.089], [8.502, 2.312, 12.764], [8.751, 1.072, 5.145], [9.475, 7.184, 14.567], [6.274, 7.767, 9.881], [0.958, 3.065, 9.523], [1.977, 1.076, 16.638], [7.091, 9.115, 23.426], [5.422, 7.683, 18.546], [8.841, 6.531, 22.327], [5.338, 1.28, 22.324], [3.721, 5.022, 19.666], [5.339, 6.529, 22.328], [3.035, 6.212, 15.794], [7.178, 4.999, 19.689], [3.71, 0.853, 18.44], [9.005, 2.242, 18.496], [4.164, 6.046, 17.883], [1.838, 10.41, 23.795], [8.79, 3.79, 19.806], [0.094, 5.123, 21.848], [1.86, 5.742, 20.024], [0.09, 9.118, 23.427], [1.839, 6.53, 22.331], [0.086, 10.372, 21.843], [1.852, 1.0, 20.175], [0.075, 0.812, 18.328], [3.588, 10.367, 21.84], [0.09, 3.866, 23.429], [7.091, 2.392, 22.036], [1.837, 2.716, 23.852], [5.314, 6.353, 20.153], [10.416, 5.183, 19.564], [0.281, 8.892, 17.848], [7.073, 6.393, 18.095], [8.841, 7.967, 23.854], [3.857, 8.866, 17.982], [5.339, 10.408, 23.797], [7.155, 10.182, 19.756], [0.091, 7.648, 22.036], [9.359, 1.74, 16.489], [3.391, 3.392, 18.498], [8.838, 10.409, 23.801], [3.527, 9.908, 19.854], [8.841, 1.28, 22.326], [3.59, 9.116, 23.425], [0.208, 9.858, 19.75], [1.839, 7.97, 23.855], [5.511, 1.082, 20.17], [1.892, 8.872, 20.063], [7.092, 10.366, 21.841], [3.589, 7.642, 22.039], [5.38, 8.98, 20.093], [8.773, 6.272, 20.266], [2.394, 9.355, 15.455], [5.349, 2.254, 18.506], [0.089, 2.4, 22.034], [0.176, 10.399, 16.297], [0.4, 3.409, 18.547], [7.091, 7.642, 22.037], [8.837, 5.158, 23.798], [3.788, 10.344, 16.572], [8.804, 1.022, 20.182], [6.871, 8.994, 17.998], [5.34, 2.716, 23.851], [3.586, 5.115, 21.845], [1.868, 2.019, 18.396], [5.471, 3.832, 19.838], [7.087, 5.116, 21.843], [3.589, 2.393, 22.037], [5.338, 5.157, 23.801], [3.588, 3.864, 23.428], [8.841, 2.717, 23.854], [1.837, 1.282, 22.323], [7.203, 1.087, 18.206], [5.34, 7.967, 23.851], [7.09, 3.864, 23.426], [1.839, 5.159, 23.808], [2.054, 7.248, 12.967], [8.949, 7.94, 17.765], [5.391, 9.472, 15.73], [8.212, 4.026, 15.136], [5.267, 5.364, 15.898], [0.378, 0.821, 14.415], [8.309, 6.866, 15.652], [7.743, 0.776, 14.558], [6.92, 0.056, 16.265], [5.252, 1.416, 16.573], [1.91, 7.558, 14.884], [0.542, 3.555, 14.24], [4.131, 5.836, 16.484], [7.2, 5.139, 16.32], [9.946, 6.181, 17.932], [1.742, 1.344, 12.955], [0.486, 4.789, 13.706], [8.762, 9.616, 16.47], [7.142, 3.703, 17.842], [8.86, 8.945, 19.634], [0.01, 8.277, 15.207], [9.337, 2.481, 14.598], [6.125, 1.028, 12.564]]}, "structure_after_r2SCAN": {"cell_angstrom": [10.5, 10.5, 29.0], "elements": "Si O Si Si Si O O O O Si O O Si O O O O O Si O O Si O O Si Si O Si O Si O O O O Si O O Si O Si O O O Si Si O Si Si Si O Si O O O Si O O O O O O O O Si O O O O O Si O O O Hf Hf Hf Hf Hf Hf O Hf O Hf O O O O O Hf Hf O O O O Hf O O O Hf O O O O O Hf O O O O Hf Hf Hf Hf O O O O O O O O Hf O Hf O O O Hf O O O O Hf O O O O Hf O Hf O O Hf O O Zr O O O O O O Zr O Zr O B Zr O Zr B O O O O Zr O", "tags": "11110110001110111110001100100110001001000111100100111100011001000011011112122121111121212221122221111212121121221211221111211221112211222222122211111111111111111111111", "positions_angstrom": [[8.625, 8.656, 12.039], [8.873, 10.233, 12.253], [5.985, 7.7, 11.54], [2.372, 7.437, 9.403], [8.864, 7.868, 6.304], [0.587, 1.921, 11.645], [1.76, 6.38, 10.458], [5.533, 2.681, 6.641], [7.373, 4.471, 6.001], [2.384, 2.802, 8.857], [2.631, 10.088, 12.399], [9.257, 3.826, 10.308], [5.166, 4.962, 11.662], [10.433, 10.126, 8.532], [4.654, 10.23, 10.512], [9.188, 1.375, 9.779], [8.886, 8.211, 10.482], [3.133, 1.623, 9.647], [7.896, 7.468, 9.378], [9.747, 3.645, 5.352], [7.304, 3.575, 8.445], [9.928, 2.061, 5.733], [6.066, 6.201, 12.136], [9.443, 7.723, 13.111], [4.35, 5.27, 8.761], [6.373, 3.944, 7.152], [2.568, 8.821, 10.172], [0.784, 9.171, 7.52], [3.167, 4.187, 8.642], [2.21, 5.97, 11.948], [1.024, 4.99, 12.436], [6.188, 0.344, 5.623], [8.029, 0.079, 7.468], [1.421, 7.861, 8.206], [10.22, 2.516, 10.395], [2.064, 2.247, 7.394], [4.922, 0.519, 7.975], [5.381, 2.135, 11.94], [10.311, 8.581, 6.383], [8.949, 4.845, 6.134], [3.718, 6.763, 8.841], [0.43, 5.923, 14.538], [7.059, 8.515, 12.408], [8.545, 4.487, 9.022], [4.616, 0.976, 9.511], [1.906, 10.106, 6.837], [2.13, 1.106, 6.26], [7.994, 0.947, 12.9], [5.07, 1.144, 6.475], [5.334, 5.141, 7.493], [3.554, 9.361, 11.306], [4.487, 8.174, 11.885], [5.543, 2.047, 10.293], [8.023, 5.892, 9.59], [7.746, 10.481, 5.862], [3.649, 1.097, 5.677], [9.071, 6.394, 5.629], [5.227, 4.934, 10.057], [5.816, 3.651, 12.316], [9.815, 1.931, 7.362], [0.899, 1.515, 5.262], [3.885, 1.968, 12.553], [9.45, 4.824, 7.691], [9.256, 0.728, 8.3], [8.181, 7.773, 7.789], [7.981, 8.925, 5.422], [3.595, 5.137, 12.04], [8.789, 2.327, 12.734], [8.751, 1.072, 5.145], [9.923, 7.242, 14.581], [6.398, 7.826, 9.953], [0.953, 3.065, 9.497], [2.51, 1.18, 16.605], [7.69, 9.151, 23.446], [5.986, 7.763, 18.568], [9.44, 6.567, 22.347], [5.938, 1.316, 22.344], [4.3, 5.093, 19.691], [5.938, 6.565, 22.348], [3.505, 6.296, 15.846], [7.752, 5.074, 19.712], [4.25, 0.946, 18.418], [9.567, 2.317, 18.518], [4.678, 6.162, 17.926], [2.437, 10.446, 23.816], [9.364, 3.86, 19.815], [0.693, 5.159, 21.868], [2.442, 5.807, 20.067], [0.689, 9.154, 23.447], [2.438, 6.566, 22.352], [0.685, 10.408, 21.863], [2.423, 1.088, 20.174], [0.635, 0.911, 18.309], [4.187, 10.403, 21.86], [0.689, 3.902, 23.449], [7.69, 2.428, 22.057], [2.436, 2.752, 23.872], [5.9, 6.41, 20.174], [11.005, 5.256, 19.568], [0.853, 8.984, 17.837], [7.639, 6.471, 18.126], [9.44, 8.003, 23.874], [4.454, 8.977, 17.984], [5.938, 10.444, 23.817], [7.738, 10.236, 19.78], [0.69, 7.684, 22.057], [9.789, 1.818, 16.492], [3.958, 3.477, 18.523], [9.437, 10.445, 23.821], [4.12, 10.011, 19.854], [9.44, 1.316, 22.346], [4.189, 9.152, 23.445], [0.79, 9.954, 19.748], [2.438, 8.006, 23.875], [6.041, 1.12, 20.187], [2.48, 8.979, 20.052], [7.691, 10.402, 21.861], [4.188, 7.678, 22.059], [5.965, 9.033, 20.121], [9.36, 6.33, 20.281], [2.924, 9.422, 15.435], [5.902, 2.326, 18.538], [0.688, 2.436, 22.054], [0.691, 10.498, 16.303], [0.966, 3.494, 18.55], [7.69, 7.678, 22.058], [9.436, 5.194, 23.818], [4.327, 10.428, 16.542], [9.41, 1.078, 20.201], [7.434, 9.071, 18.014], [5.939, 2.752, 23.871], [4.185, 5.151, 21.865], [2.432, 2.106, 18.377], [6.046, 3.89, 19.87], [7.686, 5.152, 21.863], [4.188, 2.429, 22.057], [5.937, 5.193, 23.821], [4.187, 3.9, 23.448], [9.44, 2.753, 23.874], [2.436, 1.318, 22.343], [7.76, 1.165, 18.268], [5.939, 8.003, 23.872], [7.689, 3.9, 23.446], [2.438, 5.195, 23.828], [2.314, 7.215, 12.978], [9.524, 8.018, 17.768], [5.932, 9.555, 15.73], [8.618, 4.106, 15.1], [5.747, 5.458, 15.943], [0.73, 0.854, 14.411], [8.787, 6.973, 15.715], [8.118, 0.814, 14.538], [7.45, 0.123, 16.319], [5.82, 1.494, 16.605], [2.399, 7.634, 14.887], [0.878, 3.561, 14.259], [4.614, 5.94, 16.53], [7.679, 5.229, 16.342], [10.549, 6.28, 17.953], [1.973, 1.374, 12.887], [0.756, 4.806, 13.755], [9.309, 9.708, 16.488], [7.682, 3.794, 17.86], [9.445, 9.024, 19.634], [0.495, 8.323, 15.192], [9.653, 2.503, 14.577], [6.429, 1.04, 12.526]]}, "run_times": ["melt and quench of 2 cells with the learned potential PET-MAD, 64 runs (167 atoms): 2,121 to 6,222 s each on 4 vCPUs (AMD EPYC, Intel Xeon).", "r²SCAN relaxation, 128 runs (167 atoms): 126 to 1,137 s each on 16 vCPUs (AMD EPYC, Intel Xeon).", "HSE06 single point, 4 runs (167 atoms): 639 to 1,405 s each on 16 vCPUs (AMD EPYC, Intel Xeon)."]}